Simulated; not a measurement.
{"formula": "Al10Si2O19", "space_group": "Pm", "property": "spontaneous polarisation and its reversal", "method": {"name": "r²SCAN, by the Berry phase along a path from a relaxed non-polar structure, at 0 K", "program": "The DFT code, with our own scripts for that structure, the path, the branch and the barrier", "known_error": "The error of these figures isn't known, since our tests against measurement counted no such run."}, "notes": ["Of six far references that were found, DFT was given only the two that a learned potential, PET-OMat, chose after relaxing each itself. No value here is the potential's.", "References were sought only in the crystal's primitive cell. An antipolar order that needs a larger cell wasn't tried, and could lie far lower, even below the crystal.", "The search can miss a real ferroelectric, as in our tests it did NaNO₂, which reverses by turning its groups.", "The remaining notes are on the crystal's structure and ground state.", "The gap in r²SCAN is typically 20 to 30% too narrow, by our tests."], "caution": "Some of these results are doubtful; see the notes after them.", "values": {"spontaneous_polarisation_μC_per_cm2": null, "switching_barrier_upper_bound_meV_per_atom": null, "polar_well_depth_upper_bound_meV_per_atom": null, "ideal_switching_field_upper_bound_MV_per_cm": null}, "structure": {"cell": {"a": 7.392, "b": 2.907, "c": 16.04, "beta": 90.09}, "sites": [["Al", "1a", 0, 0, 0], ["Al", "1a", 0.0256, 0, 0.2399], ["Al", "1a", 0.0871, 0, 0.5488], ["Al", "1a", 0.5062, 0, 0.5267], ["Al", "1a", 0.5989, 0, 0.9764], ["Al", "1a", 0.897, 0, 0.8201], ["Al", "1b", 0.2395, 0.5, 0.3914], ["Al", "1b", 0.2623, 0.5, 0.8842], ["Al", "1b", 0.7388, 0.5, 0.1352], ["Al", "1b", 0.7685, 0.5, 0.6535], ["Si", "1a", 0.3919, 0, 0.6997], ["Si", "1a", 0.4129, 0, 0.2333], ["O", "1a", 0.1238, 0, 0.3416], ["O", "1a", 0.1278, 0, 0.8415], ["O", "1a", 0.229, 0, 0.1821], ["O", "1a", 0.3072, 0, 0.6049], ["O", "1a", 0.3785, 0, 0.4377], ["O", "1a", 0.4217, 0, 0.9029], ["O", "1a", 0.5979, 0, 0.1801], ["O", "1a", 0.6063, 0, 0.6854], ["O", "1a", 0.8134, 0, 0.9234], ["O", "1a", 0.8714, 0, 0.0901], ["O", "1a", 0.912, 0, 0.6215], ["O", "1b", 0.0923, 0.5, 0.4908], ["O", "1b", 0.1272, 0.5, 0.9827], ["O", "1b", 0.3403, 0.5, 0.7435], ["O", "1b", 0.4198, 0.5, 0.2897], ["O", "1b", 0.5917, 0.5, 0.0359], ["O", "1b", 0.6265, 0.5, 0.5494], ["O", "1b", 0.8432, 0.5, 0.765], ["O", "1b", 0.8971, 0.5, 0.2271]], "relaxed_in": "r²SCAN", "starting_structure": "a calculated one from the Materials Project"}, "ground_state": {"method": "r²SCAN", "program": "dft", "energy_above_hull_meV_per_atom": 88, "magnetic_order": "none"}, "notes_on_the_results": {"notes": ["This run failed a check, so its figures are only in these notes, as calculated, and aren't given as values. The route that was found is so long and so high that it says little of the crystal's own polarisation.", "The polarisation came out as 32.7 μC/cm², along [1 0 −0.04]. The polarisation is the change from the reference, a non-polar structure halfway to the reversed crystal, on the one branch that the Berry phase follows over 11 points of a path from there to the crystal, which are interpolated and not relaxed. It is the charge that this route carries, and one that moves other atoms, or turns whole molecules, can give another size or the opposite sign.", "Relaxed with its symmetry held, the reference has space group P-1, and came out 369 meV per atom above the crystal.", "With its own axes and origin, it has a = 3.293 Å, b = 7.318 Å, c = 13.545 Å, alpha = 90.38°, beta = 91.73° and gamma = 90.78°, with Al at 1a (0, 0, 0), Al at 1b (0, 0, 0.5), Al at 2i (0.0035, 0.728, 0.2082), Al at 2i (0.0391, 0.0937, 0.2463), Al at 2i (0.437, 0.7612, 0.3975), Al at 2i (0.474, 0.6789, 0.8903), Si at 1c (0, 0.5, 0), Si at 1g (0, 0.5, 0.5), O at 1d (0.5, 0, 0), O at 1e (0.5, 0.5, 0), O at 1f (0.5, 0, 0.5), O at 2i (0.0024, 0.4674, 0.8705), O at 2i (0.0113, 0.266, 0.0454), O at 2i (0.0149, 0.9368, 0.1482), O at 2i (0.0509, 0.9636, 0.3528), O at 2i (0.0559, 0.2663, 0.5252), O at 2i (0.3566, 0.5062, 0.4141), O at 2i (0.4621, 0.7873, 0.7753) and O at 2i (0.4865, 0.2875, 0.7334).", "From the reference to the crystal, the crystal's sites move along the polarisation by Al1 +0.16, Al2 +1.06, Al3 −0.52, Al4 −2.13, Al5 −0.12, Al6 −0.01, Al7 +0.80, Al8 +0.38, Al9 +0.71, Al10 +1.49, Si1 +0.13, Si2 +0.24, O1 −0.29, O2 −0.23, O3 −1.21, O4 −0.30, O5 +1.59, O6 0.00, O7 −0.08, O8 −0.06, O9 −0.09, O10 +0.19, O11 −0.29, O12 +1.13, O13 +0.21, O14 −0.31, O15 +0.38, O16 −0.06, O17 −0.37, O18 −0.32 and O19 +0.13 Å, measured from the mean of the O atoms.", "Barrier to reversal: at most 785 meV per atom, at 44% of the way from the crystal to the reference. The points between the two are interpolated and not relaxed, so the hump may be far smaller or absent on a better path, and another route could be easier. Without the hump, the barrier would be the reference's own height.", "No switching field is given, since the polarisation, as interpolated over 8 even steps, grows only slowly along part of the path, or falls there.", "The path has a gap at every point that was calculated, and the reference's is 3.26 eV.", "The search found only far references, which take a large shear, or a shift of over 1.2 Å for some atom or 0.56 Å as a root mean square. A real crystal may well not switch by so long a route.", "A path with a barrier of over 300 meV per atom doesn't show that a field could reverse the crystal.", "The remaining notes are on the crystal's structure and ground state.", "Another structure of this formula, one from the Materials Project in space group Pm too but with its atoms arranged differently, lies 13 meV per atom below the crystal."]}, "run_times": {"this_property": ["The learned potential PET-OMat, screening of polarisation-switching paths (31 atoms, 6 paths): 48 s on 4 vCPUs (Intel Xeon).", "r²SCAN relaxation, 4 runs (31 atoms): from 16 s (36 k-points, 2 steps) to 51 s (32 k-points, 16 steps) on 16 vCPUs, summing to 1.9 min.", "r²SCAN single point, 2 runs (31 atoms): 9 s (144 k-points) and 29 s (132 k-points) on 16 vCPUs.", "r²SCAN single point with band energies, 2 runs (31 atoms, 32 k-points): 6 s (bands at 22 k-points) and 18 s (bands at 107 k-points) on 16 vCPUs.", "r²SCAN single point with Berry-phase polarisation, 11 runs (31 atoms, 72 k-points): 9 to 34 s each on 16 vCPUs, summing to 3.7 min.", "Together these used 1.8 vCPU-hours."]}}